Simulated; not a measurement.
{"formula": "Co6Sn2B", "space_group": "Fm-3m", "property": "magnetic moments under pressure", "method": {"name": "r²SCAN, from cells of slightly less and more volume with the shape and atoms relaxed, at 0 K", "program": "dft", "known_error": "In our tests of r²SCAN on three strongly magnetic metals, the net moment's fall with pressure was within 12% of the measured one in two of them, but three times too small in YFe₂, and in 29 crystals whose d ln m/d ln V was 1 or more, another meta-GGA found no magnetic order in half, and typically differed by a factor of two in the rest."}, "notes": ["The values leave out spin–orbit coupling.", "The remaining notes are on the crystal's structure and ground state.", "r²SCAN puts the magnetic metals Cr, Fe and Co too low in energy beside many of their compounds, so one that has been made can seem unstable, most of all where that element is among its competing phases. r²SCAN puts grey tin, the reference for Sn, about 0.1 eV per atom too far below white tin, the metal (against the real difference in Mehl et al., arXiv:2010.07168). So a metal's formation energy can be about 0.1 eV too high for each Sn atom, as our fit to measured intermetallics also finds, with a wide scatter. That changes its energy above the hull only where elemental Sn is a competing phase.", "r²SCAN can give a metal moments that are too large, or that the real one lacks, and can choose the wrong order."], "structure": {"cell": {"a": 7.524}, "sites": [["Co", "24e", 0.2601, 0, 0], ["Sn", "8c", 0.25, 0.25, 0.25], ["B", "4a", 0, 0, 0]], "relaxed_in": "r²SCAN", "starting_structure": "a calculated one from the Alexandria database"}, "values": {"log_moment_slope_with_log_volume": 3.39, "hydrostatic_bulk_modulus_GPa": 169}, "ground_state": {"method": "r²SCAN", "program": "dft", "energy_above_hull_meV_per_atom": 153, "magnetic_order": "antiferromagnetic"}, "notes_on_the_results": {"notes": ["With 2% less and more volume (steps of 0.02 in ln V), and the shape and atoms relaxed, in the same magnetic order, the pressure changes by +3.60 and −3.17 GPa, which is a bulk modulus of 169 GPa.", "The integral of the spin density's size, which is 0.79 μB per atom, changes by −6.58% when squeezed and by +6.97% when stretched, so d ln m/d ln V is 3.39."]}, "run_times": {"this_property": ["r²SCAN relaxation in a fixed cell, 5 runs (18 atoms, 500 k-points, spin-polarised): from 24 s (1 step) to 42 s (4 steps) on 16 vCPUs (AMD EPYC), summing to 2.8 min."]}}